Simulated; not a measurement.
{"formula": "BaNd2CoO5", "space_group": "Immm", "property": "band gap", "method": {"name": "HSE06, without phonons or spin–orbit coupling", "program": "our DFT code", "known_error": "In our tests on 44 magnetic insulators of 3d metals, HSE06 missed the measured gap, mostly an edge of absorption, by 0.7 eV on average, and was usually too wide."}, "notes": ["Whether the gap is direct is judged in the zone of the magnetic cell, which is twice as large as the crystal's primitive cell and folds its bands.", "Real 4f levels can lie within the gap, and absorb light below it.", "Excitations within a partly filled d shell can absorb light far below this gap.", "The remaining notes are on the crystal's structure and ground state.", "Nd is calculated as trivalent, with its 4f electrons held in the core, so their moment and levels are left out. Its PAW file is pslibrary's, regenerated with an added f projector that was set by agreement with VASP.", "r²SCAN+U can choose the wrong magnetic order, or give one to a crystal that really has none."], "values": {"band_gap_eV": 3.03, "gap_type": "direct", "least_direct_gap_eV": 3.03, "sizes_of_the_largest_moments_within_atomic_spheres_μB": {"Co": 2.5}}, "measured": ["Measured: ordered moment 3.08 μB (for Co, 1.5 K, neutron powder diffraction)."], "structure": {"cell": {"a": 3.818, "b": 5.963, "c": 11.87}, "sites": [["Ba", "2a", 0, 0, 0], ["Nd", "4j", 0.5, 0, 0.2971], ["Co", "2c", 0.5, 0.5, 0], ["O", "2d", 0.5, 0, 0.5], ["O", "8l", 0, 0.2428, 0.3543]], "relaxed_in": "r²SCAN+U (U = 2.3 eV on Co)", "starting_structure": "a measured one from the Crystallography Open Database"}, "ground_state": {"method": "r²SCAN+U", "program": "our DFT code", "energy_above_hull_meV_per_atom": 0, "band_gap_eV": 2.22, "magnetic_order_without_4f_moments": "antiferromagnetic"}, "run_times": {"this_property": ["Our DFT code, HSE06 single point with band energies (18 atoms, 30 k-points, bands at 4 k-points, spin-polarised): 4.3 min on 16 vCPUs (AMD EPYC)."]}}